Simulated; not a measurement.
{"film": "amorphous In–Zn oxide (In:Zn = 1:1)", "defect": "one added H", "method": "Plane-wave PAW DFT in VASP 6.6.1, with the potentials In_d, Ga_d_GW, Zn, O and H, at 450 eV, in a periodic amorphous cell of about 72 metal atoms, made self-consistent at the one k-point (¼, ¼, ¼). Each run begins with a rough one in PBEsol, which in a charged cell gives a BRMIX warning, as it starts from neutral atoms. Every run is a single point at a structure that r²SCAN relaxed in our DFT code, in a cell that a learned potential had quenched. A defect's structure is a minimum from a search about one site. It needn't be the lowest there, nor its charge the stable one. The cell has one defect for about 100 O, and a uniform background cancels any charge. Its O are matched to the perfect film's by the least movement, which also names any vacant site, and a distance from the defect is from the nearest of that site and its H. r²SCAN and LAK are meta-GGAs, and HSE06 is a screened hybrid. A quadrupole coupling, as NMR sees it, is C_Q = eQV_zz/h, where V_zz is the largest principal value in size of the electric field gradient at the nucleus, with the atoms at rest and no spin. η is that tensor's asymmetry, from 0 to 1, and near 1 the sign of C_Q means little. Q is 2.85783 for ²H, −25.58 for ¹⁷O, 772 for ¹¹⁵In, 107 for ⁷¹Ga and 122 for ⁶⁷Zn, in mb (Pyykkö, Mol. Phys. 116, 1328, 2018), the last good to 8%. The cores are frozen, so their polarisation is left out. The atoms described are any H, any hydroxyl's O, the nearest metal to any H on metal and, where electrons are trapped, the nearby metal or pair of metals whose spheres gain most s electrons in r²SCAN. Beside an H, those must also match the metals that hold the electrons in our DFT code. If that leaves no O or no metal, the most changed one is added, which is that within 4 Å whose 1s level the defect moves most, up or down. In, Ga and Zn count as bonded to O within 2.65, 2.35 and 2.5 Å, and to H within 2.45, 2.2 and 2.25, and H to O within 1.3.", "film's_making": "The film is modelled by 7 cubic, periodic and stoichiometric cells of 162 atoms, with no surface and no hydrogen of their own. A learned potential cooled each from a melt, at 10 K/ps from 1,900 to 700 K, at no pressure. 5 more of this film's cells were dropped for beginning to crystallise. r²SCAN relaxed the cells to zero pressure, though a cube keeps a shear stress of about 1 GPa, and aged them: it put a vacancy (neutral, and +2) or a proton at each O, or a hydride beside each metal atom, relaxed, undid that and relaxed again, and kept any form that was over 0.04 eV lower with no O–O or metal–metal bond. A wider search can still find lower ones. A sputtered or ALD film isn't made so, and its structure may differ.", "known_errors": "Against PySCF's r²SCAN with all electrons in 11 small molecules, the gradients at In, Ga and Zn were on average 10 to 12% too small with the usual potentials, and 2 to 4% with semicore ones, which free the next s and p shells. With either they were about 4% too small at O, and 3% too large at H. In four cells of amorphous InGaZnO₄, semicore potentials raised In's by 10%, Ga's by 9% and Zn's by 4%. No value here is corrected for that. In five defects' cells with the usual potentials, a cutoff of 600 eV or four k-points moved an element's in r²SCAN by under 1% on average. No larger cell was tried, and no second code has repeated a film.", "lab_check": "Against seven measured couplings of Zn, Ga and O in crystalline oxides and hydroxides, r²SCAN's median miss was 20%, which misses our bar of 15%, LAK's 20% and HSE06's 18%. r²SCAN's were 20 to 26% too small at three Ga, 43% at the one Zn, and up to 17% too large at three O. With semicore potentials, which we tried afterwards, its median miss was 18%. We found none at In or H, or in a film.", "series": "Quadrupole couplings: added H atoms in amorphous In–Zn oxide (In:Zn = 1:1)", "cell": {"name": "cell 5, site 105", "atoms_with_no_defect": "In36 Zn36 O90", "side_Å": 12.79, "film's_density_g/cm³": 6.32}, "charge": "−1", "hydrogen_is": "H on metal", "atoms_within_4_Å_of_the_defect_or_described_below,_by_their_numbers_in_this_cell,_xyz_in_Å": "H 162: 0.00 0.00 0.00; Zn 69: -1.23 -0.42 0.99; Zn 61: -0.57 1.26 -0.91; O 106: 0.96 0.83 -2.09; O 105: -0.49 0.10 2.68; O 147: -2.57 1.02 0.67; O 76: -1.47 -1.46 -2.24; O 108: -2.31 -2.04 0.80; O 129: 1.57 -2.23 1.66; O 139: -0.38 3.23 -0.54; In 23: 3.01 0.39 -1.37; O 78: 2.34 -1.63 -1.76; O 146: -2.02 1.75 -2.25; Zn 54: 0.30 1.83 2.96; O 142: 3.53 0.31 0.65; In 9: 1.92 -3.04 -0.25; O 119: 1.67 2.75 1.76; Zn 48: 2.88 -0.96 2.11; Zn 40: -1.60 0.06 -3.39; Zn 62: -1.33 -3.65 0.42; In 1: 1.31 -0.76 -3.66; Zn 43: -3.55 1.46 -0.95", "about_this_form": ["This form came from a search for H on metal, which usually isn't the lowest at this charge: in r²SCAN a hydroxyl beside a metal–metal bond is often lower."], "nuclei": [{"nucleus": "²H of atom 162", "is": "an H on metal", "neighbours_(and_how_many_O_each_metal_has)": "Zn at 1.64 Å (3 O), Zn at 1.65 Å (3 O); nearest O at 2.45 and 2.72 Å", "C_Q_MHz": {"r²SCAN": 0.05, "LAK": 0.051, "HSE06": -0.051}, "η": {"r²SCAN": 0.99, "LAK": 0.99, "HSE06": 1.0}}, {"nucleus": "¹⁷O of atom 76", "is": "the most changed O within 4 Å", "neighbours_(and_how_many_O_each_metal_has)": "Zn at 1.91 Å (4 O), Zn at 1.91 Å (4 O), In at 2.11 Å (5 O)", "from_the_defect_Å": 3.05, "in_the_perfect_film": "Zn at 1.95 Å (4 O), Zn at 1.96 Å (4 O), In at 2.17 Å (5 O), In at 2.47 Å (6 O)", "moved_from_there_Å": 0.25, "in_the_perfect_film_in_r²SCAN": {"C_Q_MHz": 4.54, "η": 0.41}, "C_Q_MHz": {"r²SCAN": 4.57, "LAK": 4.22, "HSE06": 4.76}, "η": {"r²SCAN": 0.48, "LAK": 0.49, "HSE06": 0.49}}, {"nucleus": "⁶⁷Zn of atom 69", "is": "the nearest metal to an H on metal", "neighbours": "O at 1.91, 1.95 and 1.99 Å; H at 1.64 Å; nearest metal Zn at 2.62 Å", "from_the_defect_Å": 1.64, "in_the_perfect_film": "O at 1.87, 1.90, 1.92 and 2.11 Å; nearest metal Zn at 2.93 Å", "moved_from_there_Å": 0.69, "in_the_perfect_film_in_r²SCAN": {"C_Q_MHz": 31.1, "η": 0.48}, "C_Q_MHz": {"r²SCAN": 13.2, "LAK": 13.5, "HSE06": 13.8}, "η": {"r²SCAN": 0.68, "LAK": 0.67, "HSE06": 0.63}}], "other_atoms_within_4_Å": {"columns": "the atom (and its neighbours), its distance from the defect in Å, C_Q in MHz in the perfect film in r²SCAN, the same here in r²SCAN, LAK and HSE06, and η here in r²SCAN", "rows": ["Zn 61 (3 O and 1 H, was 4 O) 1.65 -27.0 -17.9 -18.3 -19.1 0.85", "O 106 (In3Zn) 2.45 -2.27 1.39 1.31 1.42 0.29", "O 105 (InZn2) 2.72 4.52 5.03 4.62 5.26 0.91", "O 147 (Zn4) 2.85 -2.72 1.58 1.52 1.61 0.38", "O 108 (In2Zn2) 3.18 1.57 1.32 1.26 1.36 0.83", "O 129 (InZn2) 3.20 5.14 5.08 4.83 5.23 0.46", "O 139 (In2Zn2) 3.29 3.34 2.93 2.72 3.14 0.46", "In 23 (6 O) 3.33 -213 208 206 222 0.90", "O 78 (In4) 3.35 2.66 -2.52 -2.33 -2.72 0.68", "O 146 (InZn4) 3.49 1.32 -1.39 -1.32 -1.51 0.64", "Zn 54 (4 O) 3.50 -16.1 -13.9 -14.1 -14.4 0.96", "O 142 (In2Zn2) 3.61 2.53 -3.01 -2.72 -3.26 0.59", "In 9 (6 O) 3.61 -182 -179 -177 -189 0.80", "O 119 (In2Zn2) 3.67 -1.31 -1.42 -1.34 -1.46 0.51", "Zn 48 (4 O) 3.70 -30.6 -25.1 -25.3 -26.6 0.16", "Zn 40 (4 O) 3.75 16.8 17.5 17.9 18.0 0.58", "Zn 62 (4 O) 3.90 36.4 32.5 33.2 33.0 0.39", "In 1 (6 O) 3.96 232 -290 -288 -306 0.51", "Zn 43 (5 O) 3.96 14.4 -18.6 -19.0 -19.0 0.92"]}, "run_times": ["r²SCAN ground state, with core levels and field gradients, in VASP, 2 runs (162 to 163 atoms): 533 to 1,143 s each on 16 vCPUs (AMD EPYC, Intel Xeon).", "LAK ground state, with core levels and field gradients, in VASP (163 atoms): 951 s on 16 vCPUs (AMD EPYC).", "HSE06 ground state, with core levels and field gradients, in VASP (163 atoms): 2,182 s on 16 vCPUs (AMD EPYC)."]}